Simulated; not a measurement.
{"material": "amorphous Nb₂Zr₂O₉ on GaN", "family": "amorphous insulators on GaN and silicon carbide", "design": {"channel": "GaN", "host": "Zr", "guest": "Nb", "share": 0.5, "nitrogen": 0}, "what": "one periodic stack of amorphous Nb₂Zr₂O₉ and GaN(0001), with two interfaces", "formula": "Ga120Nb16Zr16H18N120O81", "method": "Quenched from the melt with the learned potential PET-MAD, and partly relaxed in r²SCAN with the channel's inner planes held. The barriers use this stack's line-up, HSE06 edges for the channel, and dielectric-dependent PBE0 edges for the vibrating glass. The channel is two mirrored halves, whose backs are capped with hydrogen and face each other across a gap.", "check_against_measurements": {"summary": "Barriers for holes were compared with 18 photoemission values from three groups, mostly of simple oxides on GaN. A change of insulator within one group's values was 0.63 eV off, against 1.03 eV for predicting no change, but among the metal oxides alone it was hardly better than predicting no change. Barriers for electrons failed the same check (1.6 eV off, no better than no change), and oxynitrides, the interface's own dipole and the other properties are unchecked.", "properties": {"barrier for holes": {"bar": "missed, with an error in a change of 0.63 eV, where 0.5 was allowed and predicting no change gives 1.03", "least_change_taken_as_resolved": "0.65 eV"}}, "failed": {"barrier for electrons": "an error in a change of 1.63 eV, against a bar of 0.50 and 1.60 for predicting no change"}}, "known_limit": "Against 12 measured cases on GaN and SiC, ten of this method's conduction edges were within about 0.8 eV, as often high as low. MgO's was about 3 eV too low, and that of an oxide of Al and Ti 1.5 eV too high. So a change in the barrier for electrons between insulators was no better than predicting none.", "caveats": ["By our own rule, a cell is partly crystallised if its cations' strongest Bragg peak is over half a perfect crystal's. Glassy ones have 0.15 to 0.4 of it, and some lie between.", "The hybrid's gaps of these glasses can miss those of real films by about 2 eV either way. Silica's is 9.9 eV against a measured 8.9 (Afanas'ev and Stesmans, 2000), and MgO's barriers on GaN are 2.3 eV for holes and 0.1 for electrons, against a measured 1.2 and 2.8 (Supardan and colleagues, 2019)."], "against_photoemission": "This very pair wasn't compared. In the check's ZrO₂ on GaN, the insulator's conduction edge over the channel's valence edge is 0.32 eV below one group's measured value, and the barrier for holes is 0.75 eV above one group's measured value. This design may miss by another amount.", "quench_ps": 13.8, "partly_crystallised": false, "strongest_bragg_peak_of_the_cations": 0.377, "barriers_ev": {"electrons": 0.593, "holes": 1.595}, "r2scan_gap_at_one_k_point_ev": 2.059, "largest_force_left_ev_angstrom": 0.048, "structure_from_learned_potential": {"lattice_angstrom": [[9.567, 5.524, 0.0], [-9.567, 5.524, 0.0], [0.0, 0.0, 47.163]], "sites_fractional": [["Ga", 0.0005, 0.5046, 0.5945], ["Ga", 0.1657, 0.8352, 0.5947], ["Ga", 0.0044, 0.0047, 0.5934], ["Ga", 0.167, 0.3362, 0.5943], ["Ga", 0.3316, 0.6689, 0.5938], ["Ga", 0.3335, 0.1679, 0.5938], ["Ga", 0.5, 0.4998, 0.5936], ["Ga", 0.6713, 0.8367, 0.5954], ["Ga", 0.4984, 0.0024, 0.5943], ["Ga", 0.6645, 0.3327, 0.5952], ["Ga", 0.8327, 0.6713, 0.5953], ["Ga", 0.8285, 0.1668, 0.596], ["N", 0.1649, 0.6689, 0.5802], ["N", 0.3322, 0.001, 0.5807], ["N", 0.1688, 0.1715, 0.5804], ["N", 0.3336, 0.5028, 0.5809], ["N", 0.5029, 0.8362, 0.5824], ["N", 0.5008, 0.3329, 0.5806], ["N", 0.6653, 0.668, 0.5813], ["N", 0.8359, 0.0057, 0.5814], ["N", 0.6657, 0.1683, 0.5808], ["N", 0.831, 0.5016, 0.5819], ["N", 0.999, 0.8345, 0.5809], ["N", 0.9976, 0.3341, 0.5829], ["Ga", 0.1662, 0.6671, 0.5395], ["Ga", 0.333, 1.0, 0.5397], ["Ga", 0.1671, 0.1673, 0.5394], ["Ga", 0.3334, 0.5003, 0.5397], ["Ga", 0.5008, 0.8339, 0.5403], ["Ga", 0.5005, 0.3329, 0.5396], ["Ga", 0.6668, 0.667, 0.5399], ["Ga", 0.8336, 0.0011, 0.54], ["Ga", 0.6668, 0.1672, 0.5398], ["Ga", 0.8328, 0.5002, 0.5403], ["Ga", 0.9999, 0.833, 0.5398], ["Ga", 0.9993, 0.3331, 0.5404], ["N", 0.0, 0.5, 0.5263], ["N", 0.1667, 0.8333, 0.5263], ["N", 0.0, 0.0, 0.5263], ["N", 0.1667, 0.3333, 0.5263], ["N", 0.3333, 0.6667, 0.5263], ["N", 0.3333, 0.1667, 0.5263], ["N", 0.5, 0.5, 0.5263], ["N", 0.6667, 0.8333, 0.5263], ["N", 0.5, 0.0, 0.5263], ["N", 0.6667, 0.3333, 0.5263], ["N", 0.8333, 0.6667, 0.5263], ["N", 0.8333, 0.1667, 0.5263], ["Ga", 0.0, 0.5, 0.4848], ["Ga", 0.1667, 0.8333, 0.4848], ["Ga", 0.0, 0.0, 0.4848], ["Ga", 0.1667, 0.3333, 0.4848], ["Ga", 0.3333, 0.6667, 0.4848], ["Ga", 0.3333, 0.1667, 0.4848], ["Ga", 0.5, 0.5, 0.4848], ["Ga", 0.6667, 0.8333, 0.4848], ["Ga", 0.5, 0.0, 0.4848], ["Ga", 0.6667, 0.3333, 0.4848], ["Ga", 0.8333, 0.6667, 0.4848], ["Ga", 0.8333, 0.1667, 0.4848], ["N", 0.1667, 0.6667, 0.4712], ["N", 0.3333, 1.0, 0.4712], ["N", 0.1667, 0.1667, 0.4712], ["N", 0.3333, 0.5, 0.4712], ["N", 0.5, 0.8333, 0.4712], ["N", 0.5, 0.3333, 0.4712], ["N", 0.6667, 0.6667, 0.4712], ["N", 0.8333, 1.0, 0.4712], ["N", 0.6667, 0.1667, 0.4712], ["N", 0.8333, 0.5, 0.4712], ["N", 0.0, 0.8333, 0.4712], ["N", 1.0, 0.3333, 0.4712], ["Ga", 0.1667, 0.6667, 0.4297], ["Ga", 0.3333, 1.0, 0.4297], ["Ga", 0.1667, 0.1667, 0.4297], ["Ga", 0.3333, 0.5, 0.4297], ["Ga", 0.5, 0.8333, 0.4297], ["Ga", 0.5, 0.3333, 0.4297], ["Ga", 0.6667, 0.6667, 0.4297], ["Ga", 0.8333, 1.0, 0.4297], ["Ga", 0.6667, 0.1667, 0.4297], ["Ga", 0.8333, 0.5, 0.4297], ["Ga", 0.0, 0.8333, 0.4297], ["Ga", 1.0, 0.3333, 0.4297], ["N", 0.0, 0.5, 0.4161], ["N", 0.1667, 0.8333, 0.4161], ["N", 0.0, 0.0, 0.4161], ["N", 0.1667, 0.3333, 0.4161], ["N", 0.3333, 0.6667, 0.4161], ["N", 0.3333, 0.1667, 0.4161], ["N", 0.5, 0.5, 0.4161], ["N", 0.6667, 0.8333, 0.4161], ["N", 0.5, 0.0, 0.4161], ["N", 0.6667, 0.3333, 0.4161], ["N", 0.8333, 0.6667, 0.4161], ["N", 0.8333, 0.1667, 0.4161], ["Ga", 0.0, 0.5, 0.3746], ["Ga", 0.1667, 0.8333, 0.3746], ["Ga", 0.0, 0.0, 0.3746], ["Ga", 0.1667, 0.3333, 0.3746], ["Ga", 0.3333, 0.6667, 0.3746], ["Ga", 0.3333, 0.1667, 0.3746], ["Ga", 0.5, 0.5, 0.3746], ["Ga", 0.6667, 0.8333, 0.3746], ["Ga", 0.5, 0.0, 0.3746], ["Ga", 0.6667, 0.3333, 0.3746], ["Ga", 0.8333, 0.6667, 0.3746], ["Ga", 0.8333, 0.1667, 0.3746], ["N", 0.1667, 0.6667, 0.3611], ["N", 0.3333, 1.0, 0.3611], ["N", 0.1667, 0.1667, 0.3611], ["N", 0.3333, 0.5, 0.3611], ["N", 0.5, 0.8333, 0.3611], ["N", 0.5, 0.3333, 0.3611], ["N", 0.6667, 0.6667, 0.3611], ["N", 0.8333, 1.0, 0.3611], ["N", 0.6667, 0.1667, 0.3611], ["N", 0.8333, 0.5, 0.3611], ["N", 0.0, 0.8333, 0.3611], ["N", 1.0, 0.3333, 0.3611], ["H", 0.3333, 1.0, 0.3394], ["H", 0.1667, 0.1667, 0.3394], ["H", 0.3333, 0.5, 0.3394], ["H", 0.5, 0.8333, 0.3394], ["H", 0.6667, 0.6667, 0.3394], ["H", 0.6667, 0.1667, 0.3394], ["H", 0.8333, 0.5, 0.3394], ["H", 0.0, 0.8333, 0.3394], ["H", 1.0, 0.3333, 0.3394], ["Ga", 0.9981, 0.5048, 0.9991], ["Ga", 0.1678, 0.8392, 0.0002], ["Ga", 0.9966, 0.0021, 0.9982], ["Ga", 0.1611, 0.333, 0.0028], ["Ga", 0.3319, 0.6677, 0.9997], ["Ga", 0.3253, 0.1657, 0.0021], ["Ga", 0.4947, 0.5004, 0.9962], ["Ga", 0.6631, 0.832, 0.9989], ["Ga", 0.4988, 0.0061, 0.9995], ["Ga", 0.6674, 0.335, 0.9995], ["Ga", 0.8289, 0.6681, 1.0], ["Ga", 0.8317, 0.164, 0.9993], ["N", 0.165, 0.6695, 0.0135], ["N", 0.3331, 0.0026, 0.0146], ["N", 0.1596, 0.1642, 0.0155], ["N", 0.3325, 0.5011, 0.0132], ["N", 0.4986, 0.8375, 0.0124], ["N", 0.4983, 0.3353, 0.0115], ["N", 0.6593, 0.6637, 0.0128], ["N", 0.8304, 0.9984, 0.0134], ["N", 0.6672, 0.169, 0.0134], ["N", 0.8312, 0.502, 0.0137], ["N", 0.998, 0.8358, 0.0123], ["N", 0.9925, 0.3359, 0.0134], ["Ga", 0.1664, 0.6668, 0.0547], ["Ga", 0.3336, 0.9999, 0.0554], ["Ga", 0.165, 0.1653, 0.0558], ["Ga", 0.3344, 0.5006, 0.0546], ["Ga", 0.5002, 0.8343, 0.0543], ["Ga", 0.5004, 0.3346, 0.0541], ["Ga", 0.6651, 0.6658, 0.0543], ["Ga", 0.8334, 0.9998, 0.0546], ["Ga", 0.667, 0.167, 0.0547], ["Ga", 0.8335, 0.5002, 0.0548], ["Ga", 0.9999, 0.8342, 0.0543], ["Ga", 0.998, 0.3337, 0.0548], ["N", 0.0, 0.5, 0.0686], ["N", 0.1667, 0.8333, 0.0686], ["N", 0.0, 0.0, 0.0686], ["N", 0.1667, 0.3333, 0.0686], ["N", 0.3333, 0.6667, 0.0686], ["N", 0.3333, 0.1667, 0.0686], ["N", 0.5, 0.5, 0.0686], ["N", 0.6667, 0.8333, 0.0686], ["N", 0.5, 0.0, 0.0686], ["N", 0.6667, 0.3333, 0.0686], ["N", 0.8333, 0.6667, 0.0686], ["N", 0.8333, 0.1667, 0.0686], ["Ga", 0.0, 0.5, 0.1101], ["Ga", 0.1667, 0.8333, 0.1101], ["Ga", 0.0, 0.0, 0.1101], ["Ga", 0.1667, 0.3333, 0.1101], ["Ga", 0.3333, 0.6667, 0.1101], ["Ga", 0.3333, 0.1667, 0.1101], ["Ga", 0.5, 0.5, 0.1101], ["Ga", 0.6667, 0.8333, 0.1101], ["Ga", 0.5, 0.0, 0.1101], ["Ga", 0.6667, 0.3333, 0.1101], ["Ga", 0.8333, 0.6667, 0.1101], ["Ga", 0.8333, 0.1667, 0.1101], ["N", 0.1667, 0.6667, 0.1237], ["N", 0.3333, 1.0, 0.1237], ["N", 0.1667, 0.1667, 0.1237], ["N", 0.3333, 0.5, 0.1237], ["N", 0.5, 0.8333, 0.1237], ["N", 0.5, 0.3333, 0.1237], ["N", 0.6667, 0.6667, 0.1237], ["N", 0.8333, 1.0, 0.1237], ["N", 0.6667, 0.1667, 0.1237], ["N", 0.8333, 0.5, 0.1237], ["N", 0.0, 0.8333, 0.1237], ["N", 1.0, 0.3333, 0.1237], ["Ga", 0.1667, 0.6667, 0.1652], ["Ga", 0.3333, 1.0, 0.1652], ["Ga", 0.1667, 0.1667, 0.1652], ["Ga", 0.3333, 0.5, 0.1652], ["Ga", 0.5, 0.8333, 0.1652], ["Ga", 0.5, 0.3333, 0.1652], ["Ga", 0.6667, 0.6667, 0.1652], ["Ga", 0.8333, 1.0, 0.1652], ["Ga", 0.6667, 0.1667, 0.1652], ["Ga", 0.8333, 0.5, 0.1652], ["Ga", 0.0, 0.8333, 0.1652], ["Ga", 1.0, 0.3333, 0.1652], ["N", 0.0, 0.5, 0.1788], ["N", 0.1667, 0.8333, 0.1788], ["N", 0.0, 0.0, 0.1788], ["N", 0.1667, 0.3333, 0.1788], ["N", 0.3333, 0.6667, 0.1788], ["N", 0.3333, 0.1667, 0.1788], ["N", 0.5, 0.5, 0.1788], ["N", 0.6667, 0.8333, 0.1788], ["N", 0.5, 0.0, 0.1788], ["N", 0.6667, 0.3333, 0.1788], ["N", 0.8333, 0.6667, 0.1788], ["N", 0.8333, 0.1667, 0.1788], ["Ga", 0.0, 0.5, 0.2203], ["Ga", 0.1667, 0.8333, 0.2203], ["Ga", 0.0, 0.0, 0.2203], ["Ga", 0.1667, 0.3333, 0.2203], ["Ga", 0.3333, 0.6667, 0.2203], ["Ga", 0.3333, 0.1667, 0.2203], ["Ga", 0.5, 0.5, 0.2203], ["Ga", 0.6667, 0.8333, 0.2203], ["Ga", 0.5, 0.0, 0.2203], ["Ga", 0.6667, 0.3333, 0.2203], ["Ga", 0.8333, 0.6667, 0.2203], ["Ga", 0.8333, 0.1667, 0.2203], ["N", 0.1667, 0.6667, 0.2338], ["N", 0.3333, 1.0, 0.2338], ["N", 0.1667, 0.1667, 0.2338], ["N", 0.3333, 0.5, 0.2338], ["N", 0.5, 0.8333, 0.2338], ["N", 0.5, 0.3333, 0.2338], ["N", 0.6667, 0.6667, 0.2338], ["N", 0.8333, 1.0, 0.2338], ["N", 0.6667, 0.1667, 0.2338], ["N", 0.8333, 0.5, 0.2338], ["N", 0.0, 0.8333, 0.2338], ["N", 1.0, 0.3333, 0.2338], ["H", 0.3333, 1.0, 0.2555], ["H", 0.1667, 0.1667, 0.2555], ["H", 0.3333, 0.5, 0.2555], ["H", 0.5, 0.8333, 0.2555], ["H", 0.6667, 0.6667, 0.2555], ["H", 0.6667, 0.1667, 0.2555], ["H", 0.8333, 0.5, 0.2555], ["H", 0.0, 0.8333, 0.2555], ["H", 1.0, 0.3333, 0.2555], ["O", 0.8002, 0.1242, 0.96], ["O", 0.5217, 0.1689, 0.8031], ["O", 0.0489, 0.9088, 0.6816], ["O", 0.8348, 0.0603, 0.7377], ["Zr", 0.1495, 0.184, 0.9381], ["O", 0.1839, 0.3376, 0.6337], ["O", 0.9707, 0.1492, 0.9107], ["O", 0.7664, 0.2552, 0.814], ["Zr", 0.6874, 0.1771, 0.9351], ["Zr", 0.2462, 0.0072, 0.6633], ["Zr", 0.8238, 0.5224, 0.9361], ["O", 0.2035, 0.3757, 0.9174], ["O", 0.3931, 0.4632, 0.6857], ["Nb", 0.365, 0.7677, 0.7761], ["Nb", 0.0248, 0.5349, 0.7679], ["O", 0.1954, 0.5546, 0.6838], ["O", 0.4681, 0.5229, 0.7394], ["O", 0.0038, 0.541, 0.9597], ["O", 0.6605, 0.0017, 0.9115], ["O", 0.6473, 0.4872, 0.9114], ["O", 0.1955, 0.3512, 0.7267], ["O", 0.978, 0.0048, 0.9582], ["O", 0.764, 0.5508, 0.696], ["O", 0.4716, 0.4906, 0.956], ["Nb", 0.6449, 0.1511, 0.658], ["O", 0.4129, 0.5193, 0.884], ["O", 0.1679, 0.7034, 0.789], ["O", 0.1015, 0.386, 0.866], ["O", 0.4393, 0.7668, 0.8816], ["O", 0.7827, 0.7873, 0.6929], ["O", 0.2783, 0.1389, 0.9642], ["O", 0.9764, 0.8739, 0.746], ["Zr", 0.7059, 0.9129, 0.7091], ["O", 0.181, 0.8443, 0.6335], ["O", 0.7824, 0.1572, 0.635], ["O", 0.4522, 0.6633, 0.7877], ["O", 0.5173, 0.1275, 0.9074], ["O", 0.8135, 0.6487, 0.9615], ["O", 0.7763, 0.3282, 0.6844], ["Nb", 0.7673, 0.4034, 0.7198], ["O", 0.0639, 0.8263, 0.8565], ["O", 0.8307, 0.6737, 0.6347], ["Nb", 0.4867, 0.9553, 0.8867], ["Nb", 0.6751, 0.3397, 0.7917], ["O", 0.9193, 0.5895, 0.7379], ["O", 0.362, 0.2559, 0.9172], ["O", 0.8568, 0.853, 0.9012], ["Zr", 0.4181, 0.9395, 0.7103], ["O", 0.271, 0.8347, 0.6815], ["O", 0.5033, 0.058, 0.9612], ["O", 0.6284, 0.0373, 0.6918], ["Zr", 0.8373, 0.9379, 0.7722], ["O", 0.6277, 0.035, 0.8544], ["O", 0.7174, 0.9959, 0.7959], ["Nb", 0.4663, 0.4482, 0.9176], ["O", 0.6706, 0.8249, 0.9603], ["O", 0.8584, 0.0325, 0.678], ["O", 0.6802, 0.7861, 0.7453], ["Nb", 0.3288, 0.341, 0.6534], ["O", 0.6764, 0.3322, 0.6353], ["Nb", 0.8753, 0.9036, 0.6573], ["Zr", 0.3448, 0.0451, 0.9354], ["O", 0.6989, 0.3421, 0.9597], ["O", 0.483, 0.4611, 0.6318], ["O", 0.2499, 0.934, 0.7357], ["O", 0.4403, 0.0941, 0.6834], ["O", 0.2993, 0.6678, 0.6317], ["O", 0.0263, 0.0056, 0.632], ["Zr", 0.1873, 0.6935, 0.94], ["O", 0.1549, 0.0025, 0.9116], ["O", 0.2989, 0.187, 0.7524], ["O", 0.1639, 0.5771, 0.9028], ["O", 0.8616, 0.3456, 0.9137], ["O", 0.4755, 0.9071, 0.7514], ["O", 0.0651, 0.398, 0.7798], ["Zr", 0.3829, 0.3198, 0.7203], ["O", 0.7235, 0.8531, 0.6329], ["O", 0.5038, 0.0342, 0.633], ["O", 0.9346, 0.3776, 0.7348], ["O", 0.3616, 0.9578, 0.8584], ["Nb", 0.6223, 0.0673, 0.8168], ["O", 0.8808, 0.5014, 0.7916], ["Zr", 0.0229, 0.2583, 0.7484], ["O", 0.2439, 0.6347, 0.7452], ["Nb", 0.0337, 0.339, 0.9022], ["O", 0.2736, 0.1986, 0.6845], ["O", 0.236, 0.6613, 0.843], ["O", 0.3169, 0.6653, 0.9612], ["Nb", 0.2822, 0.5843, 0.8738], ["O", 0.4806, 0.7784, 0.705], ["Nb", 0.1711, 0.6655, 0.6579], ["Zr", 0.8003, 0.9538, 0.9338], ["O", 0.2006, 0.861, 0.9611], ["O", 0.6927, 0.291, 0.7563], ["Nb", 0.0151, 0.8431, 0.8943], ["O", 0.0051, 0.65, 0.6795], ["O", 0.0009, 0.5297, 0.6338], ["O", 0.5992, 0.4654, 0.7852], ["O", 0.4184, 0.894, 0.8077], ["Nb", 0.1666, 0.0016, 0.7616], ["Zr", 0.935, 0.7467, 0.7094], ["Zr", 0.8272, 0.5181, 0.6566], ["O", 0.3232, 0.8704, 0.9137], ["Nb", 0.5896, 0.6264, 0.7726], ["O", 0.1249, 0.2927, 0.9661], ["Zr", 0.3333, 0.5746, 0.7137], ["Zr", 0.2199, 0.8348, 0.8309], ["O", 0.7511, 0.7489, 0.7928], ["O", 0.994, 0.6848, 0.9129], ["O", 0.038, 0.1015, 0.7725], ["O", 0.1861, 0.9496, 0.7975], ["O", 0.5696, 0.335, 0.7186], ["O", 0.3251, 0.1716, 0.6331]]}, "structure_after_r2scan": {"lattice_angstrom": [[9.567, 5.524, 0.0], [-9.567, 5.524, 0.0], [0.0, 0.0, 47.163]], "sites_fractional": [["Ga", 0.0026, 0.5025, 0.5946], ["Ga", 0.1673, 0.8324, 0.5951], ["Ga", 0.006, 0.0022, 0.5937], ["Ga", 0.1687, 0.334, 0.5947], ["Ga", 0.3341, 0.6671, 0.5938], ["Ga", 0.3349, 0.1654, 0.5938], ["Ga", 0.5009, 0.4972, 0.5938], ["Ga", 0.6729, 0.834, 0.5957], ["Ga", 0.4997, 0.0007, 0.5951], ["Ga", 0.666, 0.3302, 0.5957], ["Ga", 0.8344, 0.6689, 0.5959], ["Ga", 0.8306, 0.1643, 0.5957], ["N", 0.1671, 0.667, 0.5804], ["N", 0.3338, 0.9987, 0.581], ["N", 0.1701, 0.1694, 0.5806], ["N", 0.3348, 0.5004, 0.581], ["N", 0.5051, 0.8353, 0.5826], ["N", 0.5025, 0.3307, 0.5808], ["N", 0.6671, 0.6654, 0.5816], ["N", 0.8374, 0.0029, 0.5816], ["N", 0.6671, 0.1661, 0.5811], ["N", 0.8328, 0.4997, 0.5823], ["N", 0.0006, 0.832, 0.5811], ["N", 0.9994, 0.3321, 0.5828], ["Ga", 0.1665, 0.667, 0.5396], ["Ga", 0.3333, 0.9996, 0.5398], ["Ga", 0.1672, 0.1671, 0.5395], ["Ga", 0.3335, 0.5, 0.5397], ["Ga", 0.5012, 0.8341, 0.5404], ["Ga", 0.5007, 0.3327, 0.5397], ["Ga", 0.6671, 0.6667, 0.5401], ["Ga", 0.8339, 0.0007, 0.5401], ["Ga", 0.6667, 0.1669, 0.54], ["Ga", 0.8329, 0.5001, 0.5404], ["Ga", 0.0001, 0.8326, 0.54], ["Ga", 0.9997, 0.333, 0.5404], ["N", 0.0, 0.5, 0.5263], ["N", 0.1667, 0.8333, 0.5263], ["N", 0.0, 0.0, 0.5263], ["N", 0.1667, 0.3333, 0.5263], ["N", 0.3333, 0.6667, 0.5263], ["N", 0.3333, 0.1667, 0.5263], ["N", 0.5, 0.5, 0.5263], ["N", 0.6667, 0.8333, 0.5263], ["N", 0.5, 0.0, 0.5263], ["N", 0.6667, 0.3333, 0.5263], ["N", 0.8333, 0.6667, 0.5263], ["N", 0.8333, 0.1667, 0.5263], ["Ga", 0.0, 0.5, 0.4848], ["Ga", 0.1667, 0.8333, 0.4848], ["Ga", 0.0, 0.0, 0.4848], ["Ga", 0.1667, 0.3333, 0.4848], ["Ga", 0.3333, 0.6667, 0.4848], ["Ga", 0.3333, 0.1667, 0.4848], ["Ga", 0.5, 0.5, 0.4848], ["Ga", 0.6667, 0.8333, 0.4848], ["Ga", 0.5, 0.0, 0.4848], ["Ga", 0.6667, 0.3333, 0.4848], ["Ga", 0.8333, 0.6667, 0.4848], ["Ga", 0.8333, 0.1667, 0.4848], ["N", 0.1667, 0.6667, 0.4712], ["N", 0.3333, 1.0, 0.4712], ["N", 0.1667, 0.1667, 0.4712], ["N", 0.3333, 0.5, 0.4712], ["N", 0.5, 0.8333, 0.4712], ["N", 0.5, 0.3333, 0.4712], ["N", 0.6667, 0.6667, 0.4712], ["N", 0.8333, 1.0, 0.4712], ["N", 0.6667, 0.1667, 0.4712], ["N", 0.8333, 0.5, 0.4712], ["N", 0.0, 0.8333, 0.4712], ["N", 1.0, 0.3333, 0.4712], ["Ga", 0.1667, 0.6667, 0.4297], ["Ga", 0.3333, 1.0, 0.4297], ["Ga", 0.1667, 0.1667, 0.4297], ["Ga", 0.3333, 0.5, 0.4297], ["Ga", 0.5, 0.8333, 0.4297], ["Ga", 0.5, 0.3333, 0.4297], ["Ga", 0.6667, 0.6667, 0.4297], ["Ga", 0.8333, 1.0, 0.4297], ["Ga", 0.6667, 0.1667, 0.4297], ["Ga", 0.8333, 0.5, 0.4297], ["Ga", 0.0, 0.8333, 0.4297], ["Ga", 1.0, 0.3333, 0.4297], ["N", 0.0, 0.5, 0.4161], ["N", 0.1667, 0.8333, 0.4161], ["N", 0.0, 0.0, 0.4161], ["N", 0.1667, 0.3333, 0.4161], ["N", 0.3333, 0.6667, 0.4161], ["N", 0.3333, 0.1667, 0.4161], ["N", 0.5, 0.5, 0.4161], ["N", 0.6667, 0.8333, 0.4161], ["N", 0.5, 0.0, 0.4161], ["N", 0.6667, 0.3333, 0.4161], ["N", 0.8333, 0.6667, 0.4161], ["N", 0.8333, 0.1667, 0.4161], ["Ga", 0.0, 0.5, 0.3746], ["Ga", 0.1667, 0.8333, 0.3746], ["Ga", 0.0, 0.0, 0.3746], ["Ga", 0.1667, 0.3333, 0.3746], ["Ga", 0.3333, 0.6667, 0.3746], ["Ga", 0.3333, 0.1667, 0.3746], ["Ga", 0.5, 0.5, 0.3746], ["Ga", 0.6667, 0.8333, 0.3746], ["Ga", 0.5, 0.0, 0.3746], ["Ga", 0.6667, 0.3333, 0.3746], ["Ga", 0.8333, 0.6667, 0.3746], ["Ga", 0.8333, 0.1667, 0.3746], ["N", 0.1667, 0.6667, 0.3611], ["N", 0.3333, 1.0, 0.3611], ["N", 0.1667, 0.1667, 0.3611], ["N", 0.3333, 0.5, 0.3611], ["N", 0.5, 0.8333, 0.3611], ["N", 0.5, 0.3333, 0.3611], ["N", 0.6667, 0.6667, 0.3611], ["N", 0.8333, 1.0, 0.3611], ["N", 0.6667, 0.1667, 0.3611], ["N", 0.8333, 0.5, 0.3611], ["N", 0.0, 0.8333, 0.3611], ["N", 1.0, 0.3333, 0.3611], ["H", 0.3333, 1.0, 0.3394], ["H", 0.1667, 0.1667, 0.3394], ["H", 0.3333, 0.5, 0.3394], ["H", 0.5, 0.8333, 0.3394], ["H", 0.6667, 0.6667, 0.3394], ["H", 0.6667, 0.1667, 0.3394], ["H", 0.8333, 0.5, 0.3394], ["H", 0.0, 0.8333, 0.3394], ["H", 1.0, 0.3333, 0.3394], ["Ga", 0.9997, 0.5047, 0.9996], ["Ga", 0.1696, 0.8383, 0.0004], ["Ga", 0.9981, 0.0012, 0.9988], ["Ga", 0.1623, 0.3323, 0.0025], ["Ga", 0.3334, 0.6671, 0.0003], ["Ga", 0.3269, 0.1646, 0.0024], ["Ga", 0.4958, 0.499, 0.9963], ["Ga", 0.6647, 0.8315, 0.9992], ["Ga", 0.5002, 0.0057, 0.9999], ["Ga", 0.6696, 0.3341, 0.9997], ["Ga", 0.83, 0.667, 0.0003], ["Ga", 0.8325, 0.1626, 0.9997], ["N", 0.1666, 0.6691, 0.0138], ["N", 0.3346, 0.002, 0.0148], ["N", 0.1612, 0.1641, 0.0154], ["N", 0.3337, 0.4999, 0.0132], ["N", 0.5004, 0.8373, 0.0125], ["N", 0.5001, 0.3345, 0.0116], ["N", 0.6603, 0.6627, 0.0128], ["N", 0.8319, 0.9975, 0.0137], ["N", 0.6687, 0.1684, 0.0137], ["N", 0.8326, 0.5013, 0.0139], ["N", 0.9996, 0.8348, 0.0125], ["N", 0.9941, 0.335, 0.0133], ["Ga", 0.1665, 0.6669, 0.0549], ["Ga", 0.3337, 0.9998, 0.0555], ["Ga", 0.1652, 0.1655, 0.0558], ["Ga", 0.3344, 0.5003, 0.0547], ["Ga", 0.5005, 0.8343, 0.0544], ["Ga", 0.5007, 0.3346, 0.0541], ["Ga", 0.6651, 0.6657, 0.0543], ["Ga", 0.8335, 0.9997, 0.0548], ["Ga", 0.6672, 0.167, 0.0548], ["Ga", 0.8336, 0.5002, 0.0549], ["Ga", 0.0001, 0.834, 0.0544], ["Ga", 0.9983, 0.3336, 0.0548], ["N", 0.0, 0.5, 0.0686], ["N", 0.1667, 0.8333, 0.0686], ["N", 0.0, 0.0, 0.0686], ["N", 0.1667, 0.3333, 0.0686], ["N", 0.3333, 0.6667, 0.0686], ["N", 0.3333, 0.1667, 0.0686], ["N", 0.5, 0.5, 0.0686], ["N", 0.6667, 0.8333, 0.0686], ["N", 0.5, 0.0, 0.0686], ["N", 0.6667, 0.3333, 0.0686], ["N", 0.8333, 0.6667, 0.0686], ["N", 0.8333, 0.1667, 0.0686], ["Ga", 0.0, 0.5, 0.1101], ["Ga", 0.1667, 0.8333, 0.1101], ["Ga", 0.0, 0.0, 0.1101], ["Ga", 0.1667, 0.3333, 0.1101], ["Ga", 0.3333, 0.6667, 0.1101], ["Ga", 0.3333, 0.1667, 0.1101], ["Ga", 0.5, 0.5, 0.1101], ["Ga", 0.6667, 0.8333, 0.1101], ["Ga", 0.5, 0.0, 0.1101], ["Ga", 0.6667, 0.3333, 0.1101], ["Ga", 0.8333, 0.6667, 0.1101], ["Ga", 0.8333, 0.1667, 0.1101], ["N", 0.1667, 0.6667, 0.1237], ["N", 0.3333, 1.0, 0.1237], ["N", 0.1667, 0.1667, 0.1237], ["N", 0.3333, 0.5, 0.1237], ["N", 0.5, 0.8333, 0.1237], ["N", 0.5, 0.3333, 0.1237], ["N", 0.6667, 0.6667, 0.1237], ["N", 0.8333, 1.0, 0.1237], ["N", 0.6667, 0.1667, 0.1237], ["N", 0.8333, 0.5, 0.1237], ["N", 0.0, 0.8333, 0.1237], ["N", 1.0, 0.3333, 0.1237], ["Ga", 0.1667, 0.6667, 0.1652], ["Ga", 0.3333, 1.0, 0.1652], ["Ga", 0.1667, 0.1667, 0.1652], ["Ga", 0.3333, 0.5, 0.1652], ["Ga", 0.5, 0.8333, 0.1652], ["Ga", 0.5, 0.3333, 0.1652], ["Ga", 0.6667, 0.6667, 0.1652], ["Ga", 0.8333, 1.0, 0.1652], ["Ga", 0.6667, 0.1667, 0.1652], ["Ga", 0.8333, 0.5, 0.1652], ["Ga", 0.0, 0.8333, 0.1652], ["Ga", 1.0, 0.3333, 0.1652], ["N", 0.0, 0.5, 0.1788], ["N", 0.1667, 0.8333, 0.1788], ["N", 0.0, 0.0, 0.1788], ["N", 0.1667, 0.3333, 0.1788], ["N", 0.3333, 0.6667, 0.1788], ["N", 0.3333, 0.1667, 0.1788], ["N", 0.5, 0.5, 0.1788], ["N", 0.6667, 0.8333, 0.1788], ["N", 0.5, 0.0, 0.1788], ["N", 0.6667, 0.3333, 0.1788], ["N", 0.8333, 0.6667, 0.1788], ["N", 0.8333, 0.1667, 0.1788], ["Ga", 0.0, 0.5, 0.2203], ["Ga", 0.1667, 0.8333, 0.2203], ["Ga", 0.0, 0.0, 0.2203], ["Ga", 0.1667, 0.3333, 0.2203], ["Ga", 0.3333, 0.6667, 0.2203], ["Ga", 0.3333, 0.1667, 0.2203], ["Ga", 0.5, 0.5, 0.2203], ["Ga", 0.6667, 0.8333, 0.2203], ["Ga", 0.5, 0.0, 0.2203], ["Ga", 0.6667, 0.3333, 0.2203], ["Ga", 0.8333, 0.6667, 0.2203], ["Ga", 0.8333, 0.1667, 0.2203], ["N", 0.1667, 0.6667, 0.2338], ["N", 0.3333, 1.0, 0.2338], ["N", 0.1667, 0.1667, 0.2338], ["N", 0.3333, 0.5, 0.2338], ["N", 0.5, 0.8333, 0.2338], ["N", 0.5, 0.3333, 0.2338], ["N", 0.6667, 0.6667, 0.2338], ["N", 0.8333, 1.0, 0.2338], ["N", 0.6667, 0.1667, 0.2338], ["N", 0.8333, 0.5, 0.2338], ["N", 0.0, 0.8333, 0.2338], ["N", 1.0, 0.3333, 0.2338], ["H", 0.3333, 1.0, 0.2555], ["H", 0.1667, 0.1667, 0.2555], ["H", 0.3333, 0.5, 0.2555], ["H", 0.5, 0.8333, 0.2555], ["H", 0.6667, 0.6667, 0.2555], ["H", 0.6667, 0.1667, 0.2555], ["H", 0.8333, 0.5, 0.2555], ["H", 0.0, 0.8333, 0.2555], ["H", 1.0, 0.3333, 0.2555], ["O", 0.8011, 0.1198, 0.9607], ["O", 0.5274, 0.1473, 0.7998], ["O", 0.0574, 0.8992, 0.682], ["O", 0.8413, 0.0462, 0.7377], ["Zr", 0.155, 0.1801, 0.9385], ["O", 0.1851, 0.3305, 0.6341], ["O", 0.9748, 0.1467, 0.9121], ["O", 0.7627, 0.242, 0.8176], ["Zr", 0.692, 0.1742, 0.9354], ["Zr", 0.2538, 0.9998, 0.6638], ["Zr", 0.8286, 0.5205, 0.9364], ["O", 0.2157, 0.3679, 0.9163], ["O", 0.4032, 0.451, 0.686], ["Nb", 0.3737, 0.7538, 0.7761], ["Nb", 0.0342, 0.5195, 0.7682], ["O", 0.2048, 0.5461, 0.6835], ["O", 0.4754, 0.5078, 0.7395], ["O", 0.0081, 0.541, 0.9603], ["O", 0.6654, 0.9962, 0.912], ["O", 0.6498, 0.4795, 0.9123], ["O", 0.2067, 0.3398, 0.7269], ["O", 0.9816, 0.0025, 0.959], ["O", 0.7721, 0.5401, 0.696], ["O", 0.4733, 0.4835, 0.956], ["Nb", 0.6548, 0.1435, 0.6582], ["O", 0.4222, 0.5115, 0.8828], ["O", 0.1768, 0.6871, 0.7897], ["O", 0.1046, 0.3789, 0.8665], ["O", 0.4387, 0.7542, 0.8859], ["O", 0.7912, 0.7764, 0.693], ["O", 0.2797, 0.1328, 0.9647], ["O", 0.9827, 0.8588, 0.7466], ["Zr", 0.7124, 0.9007, 0.7089], ["O", 0.185, 0.836, 0.6338], ["O", 0.7895, 0.1494, 0.6351], ["O", 0.4625, 0.6502, 0.7877], ["O", 0.522, 0.1186, 0.9074], ["O", 0.8156, 0.6444, 0.9619], ["O", 0.7827, 0.3169, 0.6842], ["Nb", 0.7796, 0.3932, 0.7203], ["O", 0.0726, 0.8199, 0.8566], ["O", 0.8383, 0.6702, 0.6357], ["Nb", 0.4929, 0.9451, 0.8875], ["Nb", 0.6805, 0.3215, 0.7913], ["O", 0.9234, 0.5758, 0.7385], ["O", 0.3703, 0.2473, 0.9182], ["O", 0.8624, 0.8482, 0.9014], ["Zr", 0.4233, 0.9265, 0.7108], ["O", 0.2785, 0.8256, 0.6814], ["O", 0.5069, 0.0564, 0.9616], ["O", 0.633, 0.026, 0.6913], ["Zr", 0.845, 0.9231, 0.7721], ["O", 0.629, 0.0094, 0.8543], ["O", 0.7287, 0.9855, 0.7961], ["Nb", 0.4682, 0.4397, 0.9177], ["O", 0.6753, 0.8233, 0.9606], ["O", 0.8614, 0.0182, 0.6778], ["O", 0.6886, 0.7715, 0.7453], ["Nb", 0.3311, 0.3322, 0.653], ["O", 0.6813, 0.3261, 0.6356], ["Nb", 0.8778, 0.8891, 0.6567], ["Zr", 0.3484, 0.0407, 0.9355], ["O", 0.706, 0.3393, 0.9602], ["O", 0.4851, 0.457, 0.6319], ["O", 0.252, 0.9107, 0.7365], ["O", 0.4412, 0.0854, 0.6865], ["O", 0.308, 0.6632, 0.6318], ["O", 0.0295, 0.9966, 0.6323], ["Zr", 0.1915, 0.6902, 0.9401], ["O", 0.1565, 0.9963, 0.9124], ["O", 0.3063, 0.1704, 0.7515], ["O", 0.1683, 0.5644, 0.9044], ["O", 0.8689, 0.3415, 0.9147], ["O", 0.485, 0.8958, 0.7519], ["O", 0.0728, 0.3806, 0.7796], ["Zr", 0.3929, 0.3064, 0.7199], ["O", 0.7251, 0.8435, 0.6331], ["O", 0.5061, 0.0292, 0.6342], ["O", 0.9481, 0.368, 0.7341], ["O", 0.3693, 0.9474, 0.8585], ["Nb", 0.6272, 0.0489, 0.8168], ["O", 0.8915, 0.4824, 0.7919], ["Zr", 0.032, 0.2441, 0.7477], ["O", 0.2548, 0.622, 0.7455], ["Nb", 0.0404, 0.3363, 0.9029], ["O", 0.2766, 0.189, 0.6842], ["O", 0.2488, 0.6543, 0.8444], ["O", 0.3203, 0.6635, 0.9618], ["Nb", 0.2886, 0.572, 0.8748], ["O", 0.4886, 0.7666, 0.7057], ["Nb", 0.1787, 0.6577, 0.6579], ["Zr", 0.8062, 0.9491, 0.9341], ["O", 0.2051, 0.8577, 0.9615], ["O", 0.7109, 0.276, 0.7563], ["Nb", 0.0205, 0.839, 0.894], ["O", 0.0124, 0.6379, 0.6802], ["O", 0.0065, 0.5228, 0.634], ["O", 0.611, 0.4519, 0.7853], ["O", 0.426, 0.8779, 0.8081], ["Nb", 0.1741, 0.9869, 0.7616], ["Zr", 0.9431, 0.7359, 0.7095], ["Zr", 0.8331, 0.5099, 0.6567], ["O", 0.3249, 0.8659, 0.914], ["Nb", 0.5984, 0.6118, 0.7724], ["O", 0.1304, 0.2932, 0.9656], ["Zr", 0.3417, 0.561, 0.7132], ["Zr", 0.2272, 0.8238, 0.8313], ["O", 0.7574, 0.7359, 0.7932], ["O", 0.999, 0.6827, 0.9133], ["O", 0.0461, 0.0875, 0.772], ["O", 0.1948, 0.9379, 0.7976], ["O", 0.5839, 0.3291, 0.7207], ["O", 0.33, 0.1661, 0.6333]]}, "definitions": "The barrier for holes is the channel's valence edge less the insulator's, and that for electrons is the insulator's conduction edge less the channel's. By our own rule, the glass's valence edge passes over one filled level for every 20 anions, which in oxides usually puts it 0.2 to 0.7 eV under the highest, and with nitrogen can put it further. Its conduction edge passes over up to as many empty levels that are spread over fewer than ten atoms.", "run_times": ["r²SCAN and HSE06 on the channel's crystal (4 atoms): 11 s on 16 vCPUs (Intel Xeon).", "melt, quench and vibrations of the glass with PET-MAD, 6 runs (104 atoms): 1,375 to 3,407 s each on 4 vCPUs (AMD EPYC).", "r²SCAN relaxation of the glass in the DFT code, 6 runs (104 atoms): 131 to 710 s each on 16 vCPUs (AMD EPYC, Intel Xeon).", "levels of the glass in the DFT code, once with HSE06 and twice with dielectric-dependent PBE0, 6 runs (104 atoms): 234 to 483 s each on 16 vCPUs (AMD EPYC, Intel Xeon).", "melt and quench of the insulator on the channel with PET-MAD, 10 runs (281 atoms): 686 to 1,755 s each on 16 vCPUs (AMD EPYC, Intel Xeon).", "r²SCAN relaxation of the stack in the DFT code, 10 runs (371 atoms): 655 to 1,370 s each on 16 vCPUs (Intel Xeon)."]}